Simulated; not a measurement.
{"material": "amorphous Sb₄₇Se₅₃", "family": "selector and phase-change alloys", "design": {"base": "Se", "second": "Sb", "second_percent": 47, "third": null, "third_percent": 0, "fourth": null, "fourth_percent": 0}, "nominal_atomic_percent": {"Sb": 47.0, "Se": 53.0}, "method": "One cell of this glass, which learned potentials quenched from the melt and DFT then relaxed. One cell's values scatter about the glass's. The melts were cooled under a load, which was chosen to bring six trial glasses near their measured densities. So fast a quench leaves more disorder than a real glass has, and the composition may really crystallise or unmix. VASP then calculated the cells in r²SCAN+rVV10 at one k-point, without spin. A learned potential proposes how the ions follow a strain or a field, and directions in which it slides are pinned. That can leave one cell's modulus a fifth too high. The moduli are Voigt's averages, an upper bound. Neighbours are counted within 0.4 Å of the sum of their covalent radii but not across four-membered rings, and their means are over the atoms. The mean bond length averages each kind of bond's median. The formation energy is from the elements' crystals and molecules, with no correction. The electrons' responses are plain r²SCAN's. The spectrum is of independent electrons on a finer mesh, with the empty bands raised by HSE06's shift. Tauc's line is fitted where α is 100,000 to 400,000 per cm. The index is at 1550 nm, from that spectrum alone. The index leaves out the defects' absorption, below the Tauc gap or under 0.25 eV in r²SCAN. A nearly gapless cell's index can be a fifth from the others'.", "check_against_measurements": {"summary": "Against measurements on chalcogenide films and glasses, this method's mean error, and its root-mean-square error in a change, were: density 3% low and 4% (32 cases, and 1 with no value); Young's modulus 14% low and 20% (32 cases); index 7% high and 11% (18 cases); dielectric constant κ 4% high and 24% (8 cases, and 2 with no value); Tauc gap 22% low and 29% (27 cases). Over amorphous materials of all sorts, they were 1% high and 2% for 50 bond lengths, and 1% high and 13% for 53 coordination numbers. Between like materials the Tauc gap did no better than predicting no change. There were too few cases to judge dielectric constant κ. No formation energy or thermal conductivity was compared.", "properties": {"density": {"bar": "met", "least_change_taken_as_resolved": "10%"}, "Young's modulus": {"bar": "missed, with an error in a change of 20%, against a bar of 13% and 44% for predicting no change", "least_change_taken_as_resolved": "22%"}, "refractive index": {"bar": "missed, with an error in a change of 11%, against a bar of 3.5% and 22% for predicting no change", "least_change_taken_as_resolved": "13%"}, "mean bond length": {"bar": "missed, with an error in a change of 2.7% among films, against a bar of 2% and 22% for predicting no change", "least_change_taken_as_resolved": "4%"}, "mean coordination number": {"bar": "missed, with an error in a change of 13% (15% among films), against a bar of 10% and 69% for predicting no change", "least_change_taken_as_resolved": "17%"}}, "failed": {"Tauc gap, between like materials": "an error in a change of 29%, against a bar of 9% and 24% for predicting no change"}}, "atoms_in_the_cell": {"Sb": 46, "Se": 52}, "density_g_per_cm3": 5.278, "youngs_modulus_gpa": 20.56, "mean_coordination": 2.612, "mean_bond_length_angstrom": 2.683, "formation_energy_ev_per_atom": -0.144, "bulk_modulus_gpa": 17.488, "shear_modulus_gpa": 7.883, "failures": [], "structure_from_the_learned_potential": {"cubic_cell_side_angstrom": 14.353, "positions_angstrom": {"Sb": [[12.758, 8.762, 13.402], [13.608, 7.69, 4.557], [13.815, 0.981, 0.429], [13.105, 1.299, 9.252], [12.178, 5.314, 10.048], [0.111, 4.949, 7.169], [9.365, 0.692, 11.722], [6.22, 6.558, 14.025], [4.755, 12.86, 1.241], [9.126, 7.171, 1.736], [4.521, 11.202, 5.214], [2.661, 1.593, 3.221], [1.896, 11.865, 14.143], [9.469, 3.033, 5.799], [12.641, 1.239, 4.516], [13.901, 11.872, 3.11], [9.66, 13.459, 4.202], [12.8, 4.819, 0.735], [8.565, 12.809, 10.069], [4.246, 5.97, 9.271], [1.326, 9.975, 7.328], [10.654, 7.532, 7.278], [13.611, 8.716, 10.609], [9.342, 4.32, 12.911], [6.579, 1.893, 2.016], [13.582, 12.078, 7.109], [4.39, 9.948, 9.318], [7.38, 9.276, 6.511], [4.658, 11.906, 11.503], [5.487, 3.143, 5.919], [7.187, 3.768, 9.891], [10.366, 9.993, 12.342], [13.967, 12.49, 11.253], [2.585, 7.836, 12.395], [3.258, 7.839, 3.267], [2.529, 2.318, 8.308], [6.318, 13.844, 8.475], [11.85, 10.916, 10.009], [10.779, 12.092, 14.269], [8.047, 5.446, 4.998], [8.21, 13.595, 13.945], [6.599, 9.62, 0.851], [2.289, 5.128, 1.255], [9.904, 10.57, 4.396], [1.545, 2.063, 13.072], [1.353, 9.671, 4.422]], "Se": [[0.624, 13.788, 8.877], [11.84, 4.552, 7.497], [2.041, 13.77, 12.4], [13.564, 7.975, 7.19], [10.328, 3.591, 10.517], [12.448, 0.199, 11.687], [6.997, 11.84, 5.707], [13.621, 11.506, 13.902], [5.052, 0.008, 3.335], [7.068, 11.927, 1.971], [7.329, 2.449, 12.157], [1.538, 10.044, 11.143], [10.585, 7.444, 9.861], [1.594, 13.419, 1.861], [11.843, 2.659, 14.127], [0.453, 5.366, 4.643], [14.325, 2.552, 2.471], [11.846, 13.828, 2.666], [12.431, 10.537, 4.943], [6.961, 9.816, 8.999], [7.611, 1.768, 8.276], [1.943, 6.364, 10.302], [8.051, 6.425, 7.386], [3.464, 11.942, 7.48], [4.631, 3.696, 10.469], [9.934, 10.108, 7.345], [1.188, 7.535, 1.573], [10.949, 3.066, 3.709], [4.78, 14.315, 10.462], [4.984, 8.488, 11.819], [4.005, 5.266, 13.533], [7.225, 11.495, 11.914], [3.294, 2.263, 0.767], [7.75, 6.221, 11.954], [0.641, 4.807, 13.599], [4.033, 9.452, 1.309], [4.706, 8.7, 5.84], [3.187, 4.71, 7.22], [0.175, 3.087, 10.349], [0.505, 13.271, 5.124], [11.554, 6.186, 13.175], [7.69, 4.923, 1.252], [0.476, 2.345, 6.661], [10.225, 6.568, 3.992], [10.895, 14.25, 6.307], [10.406, 10.236, 1.663], [8.933, 1.062, 1.364], [4.101, 1.056, 6.518], [5.71, 0.319, 13.981], [7.152, 8.28, 2.983], [4.19, 3.755, 3.733], [7.42, 1.66, 4.697]]}}, "structure_relaxed_by_dft": {"cubic_cell_side_angstrom": 14.508, "positions_angstrom": {"Sb": [[12.867, 8.605, 13.403], [13.744, 8.083, 4.573], [13.873, 1.024, 0.546], [13.327, 1.198, 9.387], [12.319, 5.26, 10.06], [0.122, 5.16, 7.113], [9.472, 0.609, 11.937], [6.37, 6.621, 14.115], [4.843, 13.052, 1.279], [9.229, 7.361, 1.715], [4.723, 11.305, 5.197], [2.588, 1.718, 3.215], [1.884, 12.18, 0.001], [9.446, 3.173, 5.829], [12.67, 1.231, 4.746], [13.771, 12.067, 3.275], [9.652, 13.63, 4.422], [12.966, 4.87, 0.782], [8.596, 12.79, 10.4], [4.303, 5.842, 9.392], [1.532, 10.297, 7.297], [10.908, 7.58, 7.271], [13.713, 8.617, 10.575], [9.416, 4.347, 12.916], [6.632, 1.954, 2.134], [14.02, 12.508, 7.282], [4.536, 9.875, 9.497], [7.444, 9.22, 6.71], [4.606, 11.955, 11.588], [5.38, 3.258, 6.037], [7.194, 3.573, 9.881], [10.542, 10.017, 12.441], [14.248, 12.495, 11.355], [2.56, 7.854, 12.449], [3.111, 7.934, 3.321], [2.377, 2.333, 8.224], [6.442, 13.803, 8.674], [12.088, 10.968, 10.184], [11.075, 12.049, 14.428], [8.153, 5.629, 4.959], [8.343, 13.755, 14.253], [6.529, 9.68, 0.956], [2.345, 5.247, 1.169], [10.005, 10.723, 4.616], [1.519, 1.994, 13.337], [1.422, 10.004, 4.392]], "Se": [[0.996, 14.252, 8.875], [11.979, 4.656, 7.503], [2.316, 13.996, 12.773], [13.674, 8.173, 7.201], [10.381, 3.626, 10.524], [12.778, 0.124, 11.77], [7.185, 11.874, 5.9], [13.79, 11.596, 13.803], [4.999, 0.098, 3.345], [6.93, 11.905, 2.276], [7.484, 2.405, 12.236], [1.516, 9.944, 11.133], [10.775, 7.549, 9.849], [1.426, 13.723, 1.974], [12.01, 2.76, 14.213], [0.385, 5.709, 4.603], [14.411, 2.633, 2.544], [11.82, 14.011, 2.849], [12.535, 10.881, 5.283], [7.111, 9.796, 9.221], [7.739, 1.551, 8.352], [2.01, 6.218, 10.458], [8.195, 6.468, 7.408], [3.573, 12.049, 7.454], [4.631, 3.435, 10.382], [9.987, 10.197, 7.322], [1.12, 7.602, 1.57], [11.017, 3.109, 3.838], [4.784, 14.341, 10.552], [4.971, 8.577, 11.899], [4.14, 5.363, 13.636], [7.133, 11.589, 12.192], [3.299, 2.356, 0.746], [7.766, 6.187, 11.952], [0.616, 4.865, 13.758], [3.972, 9.419, 1.274], [4.744, 8.815, 5.832], [3.2, 4.866, 7.229], [0.036, 3.21, 10.312], [0.476, 13.577, 5.109], [11.547, 6.271, 13.452], [7.899, 5.055, 1.149], [0.544, 2.63, 6.371], [10.374, 6.615, 3.903], [10.959, 14.482, 6.496], [11.152, 10.37, 1.823], [8.993, 1.034, 1.552], [4.117, 1.082, 6.614], [5.899, 0.266, 14.153], [7.19, 8.289, 3.028], [4.174, 3.855, 3.794], [7.392, 1.779, 4.774]]}}, "run_times": ["melt and quench on a learned NEP in LAMMPS, and an anneal on PET-MAD-S 1.6, 6 runs (98 to 102 atoms): 684 to 1,427 s each on 4 vCPUs (AMD EPYC, Intel Xeon).", "r²SCAN+rVV10 relaxation in VASP, 5 runs (98 to 102 atoms): 495 to 1,162 s each on 16 vCPUs (AMD EPYC, Intel Xeon).", "r²SCAN response to a field in VASP, 3 runs (98 to 102 atoms): 1,680 to 2,745 s each on 16 vCPUs (AMD EPYC).", "r²SCAN+rVV10 force constants in VASP, 3 runs (98 to 102 atoms): 375 to 525 s each on 16 vCPUs (AMD EPYC, Intel Xeon).", "r²SCAN+rVV10 elastic constants in VASP, 5 runs (98 to 102 atoms): 613 to 961 s each on 16 vCPUs (AMD EPYC, Intel Xeon).", "HSE06 levels in VASP, 3 runs (98 to 102 atoms): 153 to 184 s each on 16 vCPUs (AMD EPYC, Intel Xeon).", "r²SCAN optical spectrum in VASP, 3 runs (98 to 102 atoms): 559 to 777 s each on 16 vCPUs (AMD EPYC)."]}